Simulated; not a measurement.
{"formula": "GaSe2", "space_group": "P1", "property": "dielectric response", "method": {"name": "r²SCAN perturbation theory for the field, and r²SCAN+rVV10 finite displacements for the vibrations, at 0 K", "program": "dft", "known_error": "In our tests against measurements, in r²SCAN, electronic permittivities of main-group and closed-shell compounds were typically 4% too high (65 crystals), and static ones under 20 were 4% off (85, mostly measured at room temperature)."}, "notes": ["In our tests on crystals that have gaps under 1.5 eV and no Pb or Bi, the electronic permittivity was up to 40% off.", "The indices and the reflectance, at normal incidence, hold well below the gap and above the vibrations, and the polarisability is by Clausius and Mossotti's relation. A single permittivity is a mean over directions, and the single index and the reflectance follow from the mean electronic permittivity. The principal indices are listed lowest first, and the birefringence is their spread.", "Tensors have x along a and y in the plane of a and b, and a Born tensor is that of the atom at its site's listed position, with a row for each direction of the field. An element's sites are numbered in the structure's order.", "The listed frequencies are harmonic, at Γ and transverse, with each degenerate set given once. Stability away from Γ wasn't calculated.", "The static permittivity is for a cell that keeps its shape, so it leaves out any part from a piezoelectric strain."], "caution": "Some of these results are doubtful; see the notes after them.", "structure": {"cell": {"a": 3.849, "b": 6.041, "c": 6.901, "alpha": 69.54, "beta": 87.06, "gamma": 81.91}, "sites": [["Ga", "1a", 0, 0, 0], ["Ga", "1a", 0.324, 0.582, 0.739], ["Se", "1a", 0.1234, 0.9949, 0.6667], ["Se", "1a", 0.4014, 0.4863, 0.4292], ["Se", "1a", 0.4973, 0.8919, 0.2387], ["Se", "1a", 0.8427, 0.4184, 0.9709]], "relaxed_in": "r²SCAN+rVV10", "starting_structure": "a calculated one from the Alexandria database"}, "values": {"static_permittivity": 12.5, "electronic_permittivity": 8.57, "ionic_permittivity": 3.92, "refractive_index": 2.93, "principal_refractive_indices": [2.518, 2.715, 3.463], "birefringence": 0.945, "reflectance_below_the_gap": 0.241, "electronic_polarisability_Å3_per_formula_unit": 12.7, "static_permittivity_tensor": [[13.0, 1.7, -2.1], [1.7, 12.9, -3.8], [-2.1, -3.8, 11.6]], "electronic_permittivity_tensor": [[7.84, 1.03, -1.65], [1.03, 9.18, -2.2], [-1.65, -2.2, 8.68]], "born_charges_e": [{"site": "Ga1", "mean": 2.75, "tensor": [[2.78, -0.24, -0.65], [-0.22, 2.44, -0.15], [-0.1, -0.18, 3.04]]}, {"site": "Ga2", "mean": 2.75, "tensor": [[2.87, -0.1, -0.17], [-0.37, 2.73, -0.85], [0.08, 0.49, 2.65]]}, {"site": "Se1", "mean": -1.94, "tensor": [[-1.0, -0.37, 0.59], [-0.02, -2.84, 0.55], [0.18, 0.41, -1.97]]}, {"site": "Se2", "mean": 0.11, "tensor": [[-0.21, 0.82, -0.48], [0.77, 1.03, -1.08], [-0.61, -1.62, -0.5]]}, {"site": "Se3", "mean": -1.44, "tensor": [[-1.73, -0.18, 0.45], [-0.12, -1.02, 0.72], [0.22, 0.31, -1.57]]}, {"site": "Se4", "mean": -2.23, "tensor": [[-2.71, 0.06, 0.26], [-0.04, -2.33, 0.82], [0.22, 0.58, -1.65]]}], "infrared_active_frequencies_cm-1": [61, 68, 79, 86, 96, 126, 172, 179, 191, 208, 219, 234, 252, 267, 289], "permittivity_that_each_adds": [0.12, 0.52, 0.22, 0.25, 0.09, 0.16, 0.13, 0.25, 0.35, 0.39, 0.63, 0.13, 0.23, 0.26, 0.19], "other_optical_frequencies_cm-1": [], "highest_polar_longitudinal_frequency_cm-1": 305}, "ground_state": {"method": "r²SCAN+rVV10", "program": "dft", "energy_above_hull_meV_per_atom": 82, "magnetic_order": "none"}, "notes_on_the_results": {"notes": ["The least direct gap is only 1.11 eV in r²SCAN+rVV10, whose gaps are usually too narrow, so the electronic permittivity and the figures that grow with it may be too large. In our tests r²SCAN's ε∞ was 7% above measurement in GaAs, but 29% in Cu₂O, whose band edge has d states.", "Of the 3.92 that the ions add to the mean permittivity, 0.63 comes from the vibration at 219 cm⁻¹ (kinetic energy 52% Se and 48% Ga), 0.52 from that at 68 cm⁻¹ (79% Se and 21% Ga) and 0.39 from that at 208 cm⁻¹ (63% Se and 37% Ga). The lowest vibration that adds 0.1 or more is at 61 cm⁻¹ (54% Se and 46% Ga), and adds 0.12. The polar vibrations' mean frequency, weighted by what each adds and taken over inverse squares, is 116 cm⁻¹.", "The lowest optical vibration's kinetic energy is 54% Se and 46% Ga, and the highest one's 64% Ga and 36% Se.", "The remaining notes are on the crystal's structure and ground state.", "At its size, the gap in r²SCAN+rVV10 is typically 20 to 40% too narrow, by our tests, and can be under half the real one."]}, "run_times": {"this_property": ["r²SCAN+rVV10 finite-difference Γ-point phonons with their ground state (6 atoms, 160 k-points): 82 s on 16 vCPUs (AMD EPYC).", "r²SCAN DFPT permittivity and Born charges with their ground state (6 atoms, 160 k-points, 576-point k-mesh for the density and further k-points of its own for the field's response): 2.2 min on 16 vCPUs (AMD EPYC).", "Together these used 57 vCPU-minutes."]}}